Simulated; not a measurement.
{"formula": "Sc2BrCl2", "space_group": "C2/m", "property": "refractive index and optical absorption", "method": {"name": "r²SCAN+rVV10 by independent particles, moved to HSE06's gap, without excitons, local fields, phonons or spin–orbit coupling", "program": "dft", "known_error": "In our tests on 54 crystals with direct gaps over 1.2 eV, it missed the refractive index measured below the gap by 3% on average, while Abbe numbers were about a quarter too high, and absorption near the edge was often only half the measured."}, "notes": ["Local fields would lower the index and the absorption most for light polarised perpendicular to its chains.", "The onsets share the error of HSE06's gap. In our tests on 150 semiconductors to which it gave 1 to 4 eV, HSE06 missed the measured gap by 0.3 eV on average, and was up to about 1 eV too narrow in ionic ones."], "caution": "The crystal's structure or ground state is in some doubt; see the notes after the results.", "structure": {"cell": {"a": 15.874, "b": 3.559, "c": 9.425, "beta": 109.2}, "sites": [["Sc", "4i", 0.0853, 0, 0.2562], ["Sc", "4i", 0.4164, 0, 0.039], ["Br", "4i", 0.0801, 0, 0.7367], ["Cl", "4i", 0.198, 0, 0.1211], ["Cl", "4i", 0.3537, 0, 0.5512]], "relaxed_in": "r²SCAN+rVV10", "starting_structure": "a calculated one from the Open Quantum Materials Database"}, "values": {"refractive_index_at_long_wavelengths": 2.63, "electronic_permittivity": 6.91, "refractive_index_at_589_nm": 1.63, "refractive_index_at_589_nm_by_polarisation": {"at 35° from c": 1.21, "along b": 1.82, "at 16° from a": 1.92}, "birefringence_at_long_wavelengths": 0.09, "birefringence_at_589_nm": 0.716, "abbe_number": null, "onset_of_direct_absorption_at_1_per_μm_eV": 1.23, "onset_above_band_gap_eV": 0.1, "onset_of_direct_absorption_at_10_per_μm_eV": 1.46, "direct_absorption_at_589_nm_per_μm": 30, "efficiency_of_an_ideal_solar_cell_0.5_μm_thick_by_direct_absorption_percent": 29.4}, "ground_state": {"method": "r²SCAN+rVV10", "program": "dft", "energy_above_hull_meV_per_atom": 14, "magnetic_order": "none"}, "notes_on_the_results": {"notes": ["Every transition is moved up by 0.34 eV, which makes the least direct gap 1.23 eV, as in HSE06. The band gap in HSE06 is 1.13 eV, and without phonons nothing is absorbed between the two.", "The transition across r²SCAN+rVV10's least direct gap, at Γ, is weak: its Kane energy 2|p|²/m is 0.23 eV, as a mean over polarisations. No transition at that point up to 3.0 eV higher has a mean Kane energy of 1 eV.", "Some polarisation reaches 1 per μm at 1.23 eV, and at 1.59 eV all of them do, a spread of 0.36 eV. The first polarisation lies at 5° from a and the last along b, 90° apart.", "Up to 8 eV, the mean ε₂, smoothed by 0.1 eV, has peaks of 11 at 1.9 eV, 3.2 at 4.1 eV and 3.8 at 6.1 eV.", "Light of 589 nm lies above the direct gap, so the index there is the real part of a complex one, which we haven't tested and which can change fast with the wavelength. The mean index doesn't rise from 656 nm to 486, where it is 3.47 and 1.85, so it has no Abbe number.", "Sunlight (AM1.5G) offers 43.4 mA/cm² above the band gap of 1.13 eV, of which a film 500 nm thick on a mirror, with no reflection at its front, absorbs 38.4 by direct transitions. With only the radiative loss of a perfect absorber with that gap, a film's efficiency would be 29.4%.", "The remaining notes are on the crystal's structure and ground state.", "The crystal lies 14 meV per atom above another structure of this formula, one from OQMD in space group C2/m too but with its atoms arranged differently.", "At its size, the gap in r²SCAN+rVV10 is typically 20 to 40% too narrow, by our tests, and can be under half the real one."]}, "run_times": {"this_property": ["HSE06 single point with band energies (10 atoms, 60 k-points, bands at 5 k-points): 24 s on 16 vCPUs (Intel Xeon).", "r²SCAN+rVV10 single point with independent-particle optics (10 atoms, 144 k-points, 110 bands, k·p interpolation between the k-points): 85 s on 4 vCPUs (Intel Xeon).", "r²SCAN+rVV10 single point with independent-particle optics (10 atoms, 144 k-points, 1 k-point for the optics, 36 empty bands): 37 s on 4 vCPUs (Intel Xeon).", "Together these used 15 vCPU-minutes."]}}